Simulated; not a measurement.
{"formula": "Ba3Zn4In2", "space_group": "C2/m", "property": "electric field gradients and quadrupole couplings", "method": {"name": "r²SCAN", "program": "dft", "known_error": "In our tests on 74 crystals, 83 quadrupole couplings of various elements lay typically 10% from the measured ones, and within 25% four times in five, though small ones can be far off."}, "notes": ["The gradients are for atoms at rest. Vzz is the tensor's principal value of largest size. A coupling is the size of eQVzz/h, for the isotope's tabulated quadrupole moment Q (Stone, IAEA, INDC(NDS)-0833, 2021). A site's number counts its element's sites in the structure's order.", "Spin–orbit coupling is left out, which can move the gradients at and beside In. In our tests it moved some heavy elements' by next to nothing, and Bi's in Bi₂Se₃ by over half."], "caution": "Some of these results are doubtful; see the notes after them.", "structure": {"cell": {"a": 12.729, "b": 4.769, "c": 9.447, "beta": 110.75}, "sites": [["Ba", "2a", 0, 0, 0], ["Ba", "4i", 0.3782, 0, 0.3157], ["Zn", "4i", 0.1178, 0, 0.4225], ["Zn", "4i", 0.2681, 0, 0.9418], ["In", "4i", 0.3316, 0, 0.6827]], "relaxed_in": "r²SCAN", "starting_structure": "a calculated one from the Alexandria database"}, "values": {"sites": {"Ba1": {"Vzz_1e21_V_per_m2": -7.32, "asymmetry": 0.35, "isotope": "137Ba", "quadrupole_coupling_size_MHz": 41.8, "highest_NQR_line_MHz": 21.3}, "Ba2": {"Vzz_1e21_V_per_m2": 7.11, "asymmetry": 0.01, "isotope": "137Ba", "quadrupole_coupling_size_MHz": 40.6, "highest_NQR_line_MHz": 20.3}, "Zn1": {"Vzz_1e21_V_per_m2": -3.56, "asymmetry": 0.42, "isotope": "67Zn", "quadrupole_coupling_size_MHz": 10.5, "highest_NQR_line_MHz": 3.05}, "Zn2": {"Vzz_1e21_V_per_m2": 7.31, "asymmetry": 0.06, "isotope": "67Zn", "quadrupole_coupling_size_MHz": 21.6, "highest_NQR_line_MHz": 6.47}, "In": {"Vzz_1e21_V_per_m2": 7.58, "asymmetry": 1.0, "isotope": "115In", "quadrupole_coupling_size_MHz": 142, "highest_NQR_line_MHz": 21.6}}}, "ground_state": {"method": "r²SCAN", "program": "dft", "energy_above_hull_meV_per_atom": 72, "magnetic_order": "none"}, "notes_on_the_results": {"notes": ["By Löwdin's projections, In's p orbital along the axis of Vzz holds 0.88 electrons, and the two across it 0.97 each on average. These counts move charge from anions to cations, so they compare only between sites with like neighbours, and to about 0.03 electron. In our tests an imbalance of under 0.2 electron followed the gradient poorly.", "At Ba1, Ba2, Zn1 and Zn2, a coarser mesh of k-points may change the gradient by up to a quarter, or by 0.04 × 10²¹ V/m² where it is small.", "Where the asymmetry is near 1, Vzz's sign and axis say little."]}, "run_times": {"this_property": ["r²SCAN single point with electric field gradients, 2 runs (9 atoms): 27 s (768 k-points) and 47 s (1,600 k-points) on 16 vCPUs (AMD EPYC).", "r²SCAN single point (9 atoms, 392 k-points): 18 s on 16 vCPUs (AMD EPYC).", "Together these used 25 vCPU-minutes."]}}